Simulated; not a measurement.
{"formula": "EuAl", "space_group": "Pmmn", "property": "relaxed structure and formation energy", "method": {"name": "r²SCAN", "program": "dft", "known_error": "On alloys and other crystals with few anions or none in our tests, it missed measured formation enthalpies by 0.05 eV per atom and volumes by 1.5% on average. Its competing phases and elements may have used one too. Put on one zero, their energies agreed within 0.13 meV per atom in nine of ten, but about one magnetic run in fifty ended in another state."}, "notes": ["A learned potential took the relaxation's first steps, and DFT finished it. No distortion of lower symmetry was looked for, except any that an order of spins or orbitals brings, so the crystal may be unstable against one.", "The hull is built from a list of measured and predicted phases of these elements, in the same method. Most of those were relaxed by a learned potential and then loosely by DFT, which in a few left the potential's cell as it was.", "The states at the Fermi level are averaged over about 0.1 eV.", "A label such as Eu1 counts that element's sites, in the structure's order.", "The formation energy is relative to distorted bcc Eu (antiferromagnetic in r²SCAN) and fcc Al.", "r²SCAN puts Eu's filled 4f levels too high, which narrows the gap of a compound of divalent Eu or closes it, and its volume can be 5% too small.", "r²SCAN can choose the wrong magnetic order in a metal."], "structure": {"origin_choice": 2, "cell": {"a": 5.748, "b": 9.429, "c": 9.945}, "sites": [["Eu", "2a", 0.25, 0.25, 0.0089], ["Eu", "4e", 0.25, 0.0703, 0.4144], ["Eu", "4e", 0.25, 0.5513, 0.8086], ["Al", "2b", 0.25, 0.75, 0.5417], ["Al", "4e", 0.25, 0.6069, 0.1275], ["Al", "4f", 0.008, 0.25, 0.6857]], "relaxed_in": "r²SCAN", "before_relaxation": {"source": "a calculated one from the Materials Project", "space_group": "Pmmn", "origin_choice": 2, "cell": {"a": 5.751, "b": 9.478, "c": 9.975}, "sites": [["Eu", "2a", 0.25, 0.25, 0.0077], ["Eu", "4e", 0.25, 0.07, 0.4143], ["Eu", "4e", 0.25, 0.5513, 0.8094], ["Al", "2b", 0.25, 0.75, 0.5419], ["Al", "4e", 0.25, 0.608, 0.1286], ["Al", "4f", 0.0078, 0.25, 0.6849]]}}, "values": {"formation_energy_eV_per_atom": -0.353, "energy_above_hull_meV_per_atom": 0, "cohesive_energy_eV_per_atom": 3.24, "band_gap_eV": 0.0, "states_at_fermi_level_per_eV_per_atom": 0.72, "unenhanced_sommerfeld_coefficient_mJ_per_K2_per_mol_of_atoms": 1.7, "density_g_per_cm3": 5.51, "volume_Å3_per_atom": 26.95, "magnetic_order": "ferromagnetic", "kind_of_order_is_decided_in_this_method": true, "net_moment_μB_per_formula_unit": 7.32, "dimensions_of_bonding": 3, "is_polar": false, "nearest_neighbours_Å": {"Al–Al": 2.7, "Eu–Al": 3.21}, "neighbours": {"Eu1": "8 Al (4 at 3.45, 2 at 3.50 and 2 at 3.57 Å) and 8 Eu (2 at 3.47, 4 at 3.88 and 2 at 4.37 Å)", "Eu2": "8 Al at 3.28 to 3.51 Å and 7 Eu (5 at 3.39 to 3.63 and 2 at 4.08 to 4.37 Å)", "Eu3": "6 Al at 3.21 to 3.39 Å and 6 Eu at 3.47 to 3.88 Å", "Al1": "2 Al at 2.70 Å (67° apart) and 8 Eu (2 at 3.25, 2 at 3.28 and 4 at 3.36 Å)", "Al2": "3 Al (1 at 2.70 and 2 at 2.73 Å) and 7 Eu at 3.21 to 3.57 Å", "Al3": "5 Al at 2.70 to 2.97 Å and 7 Eu at 3.39 to 3.51 Å [icosahedron]"}, "lowest_mixture_of_other_formulas": [{"formula": "Eu4Al5", "space_group": "P6_3/mmc", "share_of_atoms": 0.9, "formation_energy_eV_per_atom": -0.378, "structure_is_by_analogy": true}, {"formula": "Eu", "share_of_atoms": 0.1}], "energy_above_that_mixture_meV_per_atom": -13}, "notes_on_the_results": {"notes": ["Learned potentials relaxed some other structures of this formula and put them higher, and DFT didn't calculate them, so one may still be lower. The nearest are in space groups Pbcm and Cmcm, and are estimated to lie about 15 and 20 meV per atom higher.", "The relaxed crystal is itself among the listed phases, one from the Materials Project, and the Materials Project or the COD lists a sample in its space group."]}, "run_times": {"relaxation_and_ground_state": ["r²SCAN single point (20 atoms, 24 k-points, spin-polarised): 40 s on 4 vCPUs (AMD EPYC).", "r²SCAN single point, 40 runs (spin-polarised): from 21 s (20 atoms, 90 k-points, light settings) to 53 s (40 atoms, 48 k-points, light settings) on 16 vCPUs (AMD EPYC), summing to 25 min.", "r²SCAN relaxation, 2 runs (spin-polarised): 38 s (20 atoms, 72 k-points, 5 steps) and 1.7 min (40 atoms, 84 k-points, 4 steps) on 16 vCPUs (AMD EPYC).", "r²SCAN single point with band energies (20 atoms, 168 k-points, bands at 111 k-points, spin-polarised): 1.9 min on 16 vCPUs (AMD EPYC).", "Together these used 7.9 vCPU-hours."]}}